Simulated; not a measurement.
{"formula": "Sr2ScVO6", "space_group": "Fm-3m", "property": "band gap under pressure", "method": {"name": "r²SCAN, from cells of slightly less and more volume with the shape and atoms relaxed, at 0 K", "program": "dft", "known_error": "In our tests of r²SCAN on nine mostly stiff crystals without moments, the gap's dE/d ln V was on average 1.0 eV from the measured one and its dE/dP 7 meV per GPa, though a soft crystal's error per GPa can be many times that."}, "notes": ["The remaining notes are on the crystal's structure and ground state.", "The gap in r²SCAN is typically 20 to 30% too narrow, by our tests."], "values": {"gap_slope_with_pressure_meV_per_GPa": 10.1, "gap_slope_with_log_volume_eV": -1.74, "least_direct_gap_slope_with_log_volume_eV": -1.83, "hydrostatic_bulk_modulus_GPa": 172}, "structure": {"cell": {"a": 7.877}, "sites": [["Sr", "8c", 0.25, 0.25, 0.25], ["Sc", "4a", 0, 0, 0], ["V", "4b", 0.5, 0.5, 0.5], ["O", "24e", 0.2624, 0, 0]], "relaxed_in": "r²SCAN", "starting_structure": "a calculated one from the Alexandria database"}, "ground_state": {"method": "r²SCAN", "program": "dft", "energy_above_hull_meV_per_atom": 66, "band_gap_eV": 1.61, "magnetic_order": "none"}, "notes_on_the_results": {"notes": ["With 2% less and more volume (steps of 0.02 in ln V), and the shape and atoms relaxed, the pressure changes by +3.59 and −3.29 GPa, which is a bulk modulus of 172 GPa.", "The r²SCAN gap changes by +35 meV when squeezed and by −35 meV when stretched, so dE/d ln V is −1.74 eV and dE/dP is 10.1 meV per GPa.", "The least direct gap changes by +37 meV when squeezed and by −36 meV when stretched, so its dE/d ln V is −1.83 eV and its dE/dP is 10.6 meV per GPa."]}, "run_times": {"this_property": ["r²SCAN relaxation in a fixed cell, 3 runs (10 atoms, 7×7×7 k-mesh): from 9 s (1 step) to 12 s (3 steps) on 4 vCPUs (AMD EPYC), summing to 32 s.", "r²SCAN single point with band energies, 3 runs (10 atoms, 4×4×4 k-mesh): from 6 s (bands at 22 k-points) to 6 s (bands at 24 k-points) on 4 vCPUs (AMD EPYC), summing to 18 s.", "Together these used 3.3 vCPU-minutes."]}}